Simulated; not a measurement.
{"formula": "Sm2O2(CN2)", "space_group": "P-3m1", "property": "point defect", "of": {"defect": "F on O's site"}, "method": {"name": "DD-RSH-CAM supercell at one k-point, with the atoms held where r²SCAN left them after a search in PBEsol, and corrected for its size", "program": "VASP 6.6.1, with our DFT code for the band gap and the permittivities, and pydefect 0.10.1 for the correction", "known_error": "Seventeen donors' levels were 0.19 eV from measured ones on average, but the six deeper than 0.1 eV were 0.4 off and the worst 1.7."}, "notes": ["Charges from +1 to −1 were calculated, in a supercell of 63 atoms whose images lie 10.6 Å apart. There, at one mean-value k-point, away from Γ, VASP relaxed ten defect structures with PBEsol, and then, with r²SCAN, the best at each charge that the defect held. A relaxation stops, often at its first step in the second functional, once it is predicted to gain under 4 meV more in the first or 8 meV in the second, and that gain is counted. One that runs out of steps may have up to 50 meV left. The size correction (after Kumagai and Oba) uses a static permittivity of 10.5 to 12.1 by axis.", "VASP then ran DD-RSH-CAM on two of the defect's structures and on the perfect cell, with the atoms held. Those are the states that were stable in r²SCAN or might become so, and the hybrid hasn't tested any other charge. The valence-band top is the perfect cell's highest level, moved by r²SCAN's step from its k-point to the true top, and the gap of 6.1 eV is DD-RSH-CAM's by our DFT code. The 4f electrons of Sm are held in the core, so any band edge, level or trapping that they would bring is left out. DD-RSH-CAM's share of exact exchange falls from 100% at short range to 26% at long range, which is the inverse of the crystal's electronic permittivity, and is half way between at 0.4 Å.", "Only the nearest neighbours are listed, so longer bonds may be left out.", "In our tests on nine oxides of Zn, Cd or main-group metals, DD-RSH-CAM's gap was always wider than the measured one, by 0.7 eV on average. So this gap may be too wide, and levels may lie nearer one edge or both than is given.", "The remaining notes are on the crystal's structure and ground state.", "Sm is calculated as trivalent, with its 4f electrons held in the core, so their moment and levels are left out. Its PAW file is pslibrary's, regenerated with an added f projector that was set by agreement with VASP.", "Sm's empty 4f level may really lie below the conduction band, and narrow the gap.", "The gap in r²SCAN is usually too narrow, unless a real 4f level lies inside it."], "caution": "Some of these results are doubtful; see the notes after them.", "structure": {"cell": {"a": 3.828, "c": 8.269}, "sites": [["Sm", "2d", "1/3", "2/3", 0.3207], ["C", "1a", 0, 0, 0], ["O", "2d", "1/3", "2/3", 0.6031], ["N", "2c", 0, 0, 0.1485]], "relaxed_in": "r²SCAN", "starting_structure": "a calculated one from the Materials Project"}, "values": {"host_band_gap_eV": 6.1, "stable_charges": null, "transition_levels": [{"charges": "+1/-1", "above_valence_band_eV": null, "below_conduction_band_eV": null}]}, "ground_state": {"method": "r²SCAN", "program": "our DFT code", "energy_above_hull_meV_per_atom": 0, "magnetic_order_without_4f_moments": "none"}, "notes_on_the_results": {"notes": ["As the Fermi level rises through the gap, the defect's charge seems to go from +1 to −1. (+1/−1) isn't settled: at a charge of 0, the search for a trapped electron found only one that has at most a quarter of its orbital on any one atom, and whose depth this method can't give. Such a carrier can still be a small polaron that one atom shares with its neighbours. By r²SCAN or r²SCAN+rVV10, with the self-interaction taken out, most that we examined had over two thirds of their orbital on seven atoms. Whatever that state's energy, the charges +1 and −1 cross 5.14 eV above the valence-band top and 0.96 eV below the conduction-band bottom, so the donor level is at least that deep. The charge of −1 may not be stable at all, since the state at a charge of 0 may lie lower.", "Counting from the valence-band top, the study from r²SCAN's energies, in HSE06's gap of 5.0 eV, has (+1/−1) unsettled at 4.60 eV. Not all of that study's levels are settled.", "At a charge of +1, it has 4 Sm at 2.39 to 2.50 Å and 3 O at 2.73 Å, where O had 4 Sm at 2.30 to 2.34 Å and 3 O at 2.79 Å. At a charge of −1, it has 4 Sm at 2.37 to 2.52 Å and 3 O at 2.65 to 2.73 Å, where O had 4 Sm at 2.30 to 2.34 Å and 3 O at 2.79 Å."]}, "run_times": {"this_property": ["Our DFT code, r²SCAN DFPT permittivity and Born charges with their ground state (7 atoms, 108 k-points, 144-point k-mesh for the field's response in a reduced basis, 400-point k-mesh for the sum of the electric susceptibility): 72 s on 4 vCPUs (AMD EPYC).", "Our DFT code, RPA@r²SCAN dielectric matrix at one q-point with its ground state (7 atoms, 4 k-points, 942 empty bands, 150 eV screening cutoff): 7 s on 16 vCPUs (Intel Xeon).", "Our DFT code, DD-RSH-CAM single point (7 atoms, 75 k-points): 18 s on 16 vCPUs (Intel Xeon).", "Our DFT code, DD-RSH-CAM's screened stand-in single point with band energies (7 atoms, 75 k-points, bands at 2 k-points): 17 s on 16 vCPUs (AMD EPYC).", "Our DFT code, r²SCAN single point (7 atoms, 108 k-points): 4 s on 4 vCPUs (Intel Xeon).", "Our DFT code, HSE06 single point with band energies (7 atoms, 75 k-points, bands at 2 k-points): 15 s on 16 vCPUs (Intel Xeon).", "Our DFT code, r²SCAN single point with band energies (7 atoms, 243 k-points, bands at 4 k-points): 6 s on 4 vCPUs (Intel Xeon).", "Our DFT code, r²SCAN DFPT Γ-point phonons, permittivity and Born charges with their ground state (7 atoms, 108 k-points, 144-point k-mesh for the field's response in a reduced basis, 400-point k-mesh for the sum of the electric susceptibility): 2.1 min on 4 vCPUs (AMD EPYC).", "pydefect, finite-size charge corrections, 19 runs: 2 to 3 s each on 4 vCPUs, summing to 44 s.", "Its runs, timed or not, include those on the perfect crystal, and the semilocal search for the defect's structures."]}}